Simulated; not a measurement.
{"formula": "MgPd2ZnGa", "space_group": "P2_1/m", "property": "plasma frequency and Fermi velocity", "method": {"name": "r²SCAN", "program": "The DFT code and BoltzTraP2 26.3.1", "known_error": "In our tests on 28 metals, its plasma frequencies missed the measured ones by 13% in the median and were mostly too high, most of all in the magnets Fe and FeSn, at 1.7 and 2.6 times the measured."}, "notes": ["BoltzTraP2 interpolated the bands from 2754 irreducible k-points. The sums over the Fermi surface are at 300 K, without spin–orbit coupling. The plasma frequency is Drude's, unscreened. All electrons are taken to have one mean free path λ, which isn't calculated. Correlations that make electrons heavier are left out."], "structure": {"cell": {"a": 5.832, "b": 4.055, "c": 6.382, "beta": 96.19}, "sites": [["Mg", "2e", 0.2476, 0.25, 0.2393], ["Pd", "2e", 0.0375, 0.25, 0.822], ["Pd", "2e", 0.4711, 0.25, 0.6639], ["Zn", "2e", 0.6724, 0.25, 0.0503], ["Ga", "2e", 0.8152, 0.25, 0.4405]], "relaxed_in": "r²SCAN", "starting_structure": "a calculated one from the Alexandria database"}, "values": {"plasma_frequency_eV": 5.9, "rms_fermi_velocity_1e5_m_per_s": 8.92, "resistivity_times_mean_free_path_1e-16_ohm_m2": 13.2, "lowest_plasma_frequency_eV": 4.98, "highest_plasma_frequency_eV": 6.46, "resistivity_times_mean_free_path_along_best_axis_1e-16_ohm_m2": 11.2, "resistivity_times_mean_free_path_along_worst_axis_1e-16_ohm_m2": 17.0}, "ground_state": {"method": "r²SCAN", "program": "dft", "energy_above_hull_meV_per_atom": 40, "magnetic_order": "none"}, "notes_on_the_results": {"notes": ["The plasma frequency is 6.46 eV at 9° from [101], 6.14 along b and 4.98 at 4° from [10−1], with a root mean square of 5.90. On their own k-mesh, these sums have 0.25 states per eV and atom at the Fermi level.", "The resistivity times λ is 11.2 × 10⁻¹⁶ Ω m² at 14° from [101], 12.5 along b and 17.0 at 9° from [10−1], with a harmonic mean of 13.2."]}, "run_times": {"this_property": ["r²SCAN single point with band energies, 8 runs (10 atoms, 280 k-points): from 10 s (bands at 140 k-points) to 40 s (bands at 1,377 k-points) on 16 vCPUs (AMD EPYC), summing to 3.0 min.", "BoltzTraP2, band interpolation and Boltzmann transport, 4 runs (10 atoms, 6 bands): from 12 s (140 irreducible k-points) to 46 s (2,754 irreducible k-points) on 4 vCPUs (AMD EPYC), summing to 84 s.", "Together these used 54 vCPU-minutes."]}}